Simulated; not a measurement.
{"formula": "Y3Ru4Al12", "space_group": "P6_3/mmc", "property": "electric field gradients and quadrupole couplings", "method": {"name": "r²SCAN", "program": "dft", "known_error": "In our tests on 74 crystals, none a known magnet or with a U, 83 quadrupole couplings lay typically 10% from the measured ones, but small ones can be far off, and in four salts with nearly degenerate d orbitals Fe's Mössbauer splittings were mostly 1.6 to 3 times too large."}, "notes": ["The gradients are for atoms at rest. Vzz is the tensor's principal value of largest size. A coupling is the size of eQVzz/h, for the isotope's tabulated quadrupole moment Q (Stone, IAEA, INDC(NDS)-0833, 2021). A site's number counts its element's sites in the structure's order.", "The gradients are those of the magnetic state, whose order, uneven filling of the orbitals or slight distortion can give a site a gradient or an asymmetry that the structure's symmetry forbids. Where it makes a site's atoms differ, the largest is given. An NQR line leaves out the hyperfine field of that order, which would split it."], "caution": "Some of these results are doubtful; see the notes after them.", "structure": {"cell": {"a": 8.773, "c": 9.513}, "sites": [["Y", "6h", 0.1933, 0.3866, 0.25], ["Ru", "2a", 0, 0, 0], ["Ru", "6g", 0.5, 0, 0], ["Al", "2b", 0, 0, 0.25], ["Al", "4f", "1/3", "2/3", 0.0082], ["Al", "6h", 0.5611, 0.1222, 0.25], ["Al", "12k", 0.1624, 0.3248, 0.5766]], "relaxed_in": "r²SCAN", "starting_structure": "a calculated one from the Materials Cloud three-dimensional crystals database, as copied in the data set Massive Atomic Diversity"}, "values": {"sites": {"Y": {"Vzz_1e21_V_per_m2": 6.7, "asymmetry": 0.13}, "Ru1": {"Vzz_1e21_V_per_m2": 3.3, "asymmetry": 0.0, "isotope": "101Ru", "quadrupole_coupling_size_MHz": 36.7, "highest_NQR_line_MHz": 11.0}, "Ru2": {"Vzz_1e21_V_per_m2": -3.15, "asymmetry": 0.43, "isotope": "101Ru", "quadrupole_coupling_size_MHz": 35.1, "highest_NQR_line_MHz": 10.2}, "Al1": {"Vzz_1e21_V_per_m2": -4.81, "asymmetry": 0.0, "Vzz_axis": "along c (towards a neighbouring Ru)", "isotope": "27Al", "quadrupole_coupling_size_MHz": 17.1, "highest_NQR_line_MHz": 5.12}, "Al2": {"Vzz_1e21_V_per_m2": 3.66, "asymmetry": 0.0, "Vzz_axis": "along c", "isotope": "27Al", "quadrupole_coupling_size_MHz": 13.0, "highest_NQR_line_MHz": 3.89}, "Al3": {"Vzz_1e21_V_per_m2": -2.48, "asymmetry": 0.82, "Vzz_axis": "along c", "isotope": "27Al", "quadrupole_coupling_size_MHz": 8.78, "highest_NQR_line_MHz": 2.39}, "Al4": {"Vzz_1e21_V_per_m2": 2.08, "asymmetry": 0.06, "Vzz_axis": "along c", "isotope": "27Al", "quadrupole_coupling_size_MHz": 7.37, "highest_NQR_line_MHz": 2.21}}}, "ground_state": {"method": "r²SCAN", "program": "dft", "energy_above_hull_meV_per_atom": 0, "magnetic_order": "ferromagnetic"}, "notes_on_the_results": {"notes": ["By Löwdin's projections, Al1's p orbital along the axis of Vzz holds 0.80 electrons, and the two across it 0.66 each on average; Al2's p orbital along the axis of Vzz holds 0.65 electrons, and the two across it 0.74 each on average; Al3's p orbital along the axis of Vzz holds 0.79 electrons, and the two across it 0.72 each on average. These counts move charge from anions to cations, so they compare only between sites with like neighbours, and to about 0.03 electron. In our tests an imbalance of under 0.2 electron followed the gradient poorly.", "At Y, Ru1 and Ru2, a coarser mesh of k-points may change the gradient by up to a quarter, or by 0.04 × 10²¹ V/m² where it is small.", "Where the asymmetry is near 1, Vzz's sign and axis say little.", "The remaining notes are on the crystal's structure and ground state.", "DFT often gives a metal weak moments that the real one lacks, so this one's may not be real."]}, "run_times": {"this_property": ["r²SCAN single point with electric field gradients, 2 runs (38 atoms, spin-polarised): 28 s (5×5×5 k-mesh) and 51 s (6×6×6 k-mesh) on 16 vCPUs (AMD EPYC).", "r²SCAN single point (38 atoms, 6×6×6 k-mesh, spin-polarised): 64 s on 16 vCPUs (AMD EPYC).", "Together these used 38 vCPU-minutes."]}}